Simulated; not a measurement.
{"material": "amorphous Si₀.₆Zr₀.₄O₂ on Ge", "family": "amorphous insulators on silicon, germanium and other cubic channels", "design": {"channel": "Ge", "host": "Si", "guest": "Zr", "share": 0.4, "nitrogen": 0}, "what": "one periodic stack of amorphous Si₀.₆Zr₀.₄O₂ and Ge(001), with two interfaces", "formula": "Zr18Ge88O106Si27", "method": "A stack is periodic, with two abrupt interfaces on Ge(001), and has no native oxide, interlayer, hydrogen or fixed charge. The insulator has just enough extra anions to take the electrons of the faces' cut bonds. The insulator was melted and quenched between the faces by the learned potential PET-MAD, with every mass set to 25 u, under restraints that keep the channel whole, its back bonds free of anions, the anions apart and the film unpolarised. Then r²SCAN relaxed it for up to about eight steps at one k-point, with the channel's inner planes held, and lined up the two sides by the potentials at their atoms. The insulator's edges are medians over 6 cells of the glass alone, which PET-MAD quenched and r²SCAN relaxed. They are from PBE0 with 1/ε∞ of exact exchange, in one snapshot of PET-MAD's zero-point and 300 K vibrations. The channel's edges are HSE06's at r²SCAN's lattice, with the valence edge raised as spin–orbit coupling raises r²SCAN's. The code is our DFT code, but for the channel's lattice and spin–orbit shift and the glass's ε∞, which are VASP's.", "check_against_measurements": {"summary": "This method failed its check, against internal photoemission from one group on 12 channels and photoemission from seven groups on silicon. Between channels, a change in the insulator's conduction edge over the channel's valence edge was 0.68 eV off (root mean square), where 0.5 was allowed and predicting no change gives 0.70. A change of insulator was 0.69 eV off for electrons, against 0.64, and 0.87 for holes, against 0.92. Without silica, both were about twice as far off as predicting no change. Against internal photoemission, the conduction edges of insulators other than silica lay 0.5 eV too low on silicon, on average, and 0.5 eV too high on germanium. Barriers for holes were 0.7 eV too high on average, and Al₂O₃'s and HfO₂'s on silicon 0.9 to 2.3 eV too high. Nine of the alloy channels weren't compared, SiGe among them. The channel's gap, which the barrier for electrons subtracts, is unchecked, as are the density, the permittivity and the bonds.", "properties": {}}, "caveats": ["The potential feels no long-range field, and it sets where the ions near the interface end up, and so the interface's dipole. Melting eight pairs again in r²SCAN moved their mean barriers by up to 0.7 eV, and the standard errors leave that out.", "A stack has a gap if r²SCAN gives it over 0.3 eV at its one k-point. The others are averaged in, and the mean is unsound if they are the majority.", "By our own rule, a cell is partly crystallised if its cations' strongest Bragg peak is over half a perfect crystal's. Glassy ones have 0.15 to 0.4 of it, and some lie between.", "The hybrid's gaps of these glasses can miss those of real films by about 2 eV either way. Silica's is 9.9 eV against a measured 8.9 (Afanas'ev and Stesmans, 2000)."], "this_stack": {"electron_barrier_ev": 4.096, "hole_barrier_ev": 3.036, "r2scan_gap_at_one_k_point_ev": 0.046}, "mean_of_all_stacks": {"electron_barrier_ev": 3.437, "hole_barrier_ev": 3.695, "percent_with_a_gap": 70.0}, "partly_crystallised": false, "strongest_bragg_peak_of_the_cations": 0.234, "mean_atom_of_the_channel_faces": {"bonds_to_insulator_anions": 2.0, "bonds_to_insulator_cations": 0.062, "bonds_along_the_face": 0.125, "share_with_under_four_bonds": 0.0}, "largest_force_left_ev_angstrom": 0.147, "quench_ps": 13.8, "structure_from_learned_potential": {"lattice_angstrom": [[11.361, 0.0, 0.0], [0.0, 11.361, 0.0], [0.0, 0.0, 34.144]], "sites_fractional": [["Ge", 0.9891, 0.9868, 0.415], ["Ge", 0.2826, 0.2722, 0.4048], ["Ge", 0.0331, 0.5433, 0.4176], ["Ge", 0.2471, 0.7489, 0.4245], ["Ge", 0.5216, 0.0177, 0.4167], ["Ge", 0.7318, 0.233, 0.4162], ["Ge", 0.4958, 0.4886, 0.409], ["Ge", 0.7844, 0.7771, 0.4155], ["Ge", 0.1259, 0.3894, 0.3751], ["Ge", 0.3881, 0.1203, 0.37], ["Ge", 0.1339, 0.876, 0.3771], ["Ge", 0.3739, 0.6359, 0.3767], ["Ge", 0.6356, 0.3745, 0.3718], ["Ge", 0.876, 0.1261, 0.3755], ["Ge", 0.6327, 0.8771, 0.3761], ["Ge", 0.888, 0.6357, 0.3739], ["Ge", 0.0017, 0.2542, 0.3349], ["Ge", 0.2514, 0.9996, 0.3332], ["Ge", 0.0094, 0.7572, 0.3325], ["Ge", 0.2537, 0.5077, 0.3331], ["Ge", 0.507, 0.2535, 0.3309], ["Ge", 0.752, 0.0031, 0.3331], ["Ge", 0.5036, 0.754, 0.3347], ["Ge", 0.7589, 0.5066, 0.3337], ["Ge", 0.125, 0.125, 0.2911], ["Ge", 0.375, 0.375, 0.2911], ["Ge", 0.125, 0.625, 0.2911], ["Ge", 0.375, 0.875, 0.2911], ["Ge", 0.625, 0.125, 0.2911], ["Ge", 0.875, 0.375, 0.2911], ["Ge", 0.625, 0.625, 0.2911], ["Ge", 0.875, 0.875, 0.2911], ["Ge", 0.0, 0.0, 0.2495], ["Ge", 0.25, 0.25, 0.2495], ["Ge", 0.0, 0.5, 0.2495], ["Ge", 0.25, 0.75, 0.2495], ["Ge", 0.5, 0.0, 0.2495], ["Ge", 0.75, 0.25, 0.2495], ["Ge", 0.5, 0.5, 0.2495], ["Ge", 0.75, 0.75, 0.2495], ["Ge", 0.125, 0.375, 0.208], ["Ge", 0.375, 0.125, 0.208], ["Ge", 0.125, 0.875, 0.208], ["Ge", 0.375, 0.625, 0.208], ["Ge", 0.625, 0.375, 0.208], ["Ge", 0.875, 0.125, 0.208], ["Ge", 0.625, 0.875, 0.208], ["Ge", 0.875, 0.625, 0.208], ["Ge", 0.0, 0.25, 0.1664], ["Ge", 0.25, 0.0, 0.1664], ["Ge", 0.0, 0.75, 0.1664], ["Ge", 0.25, 0.5, 0.1664], ["Ge", 0.5, 0.25, 0.1664], ["Ge", 0.75, 0.0, 0.1664], ["Ge", 0.5, 0.75, 0.1664], ["Ge", 0.75, 0.5, 0.1664], ["Ge", 0.125, 0.125, 0.1248], ["Ge", 0.375, 0.375, 0.1248], ["Ge", 0.125, 0.625, 0.1248], ["Ge", 0.375, 0.875, 0.1248], ["Ge", 0.625, 0.125, 0.1248], ["Ge", 0.875, 0.375, 0.1248], ["Ge", 0.625, 0.625, 0.1248], ["Ge", 0.875, 0.875, 0.1248], ["Ge", 0.0023, 0.0, 0.0844], ["Ge", 0.2431, 0.2548, 0.0818], ["Ge", 0.0004, 0.5049, 0.0794], ["Ge", 0.2447, 0.7506, 0.0804], ["Ge", 0.4943, 0.0067, 0.0829], ["Ge", 0.7434, 0.2581, 0.0869], ["Ge", 0.4943, 0.5083, 0.0806], ["Ge", 0.7475, 0.7477, 0.0836], ["Ge", 0.12, 0.3682, 0.0355], ["Ge", 0.3685, 0.1342, 0.0405], ["Ge", 0.12, 0.883, 0.0392], ["Ge", 0.3585, 0.6213, 0.0348], ["Ge", 0.6426, 0.3957, 0.0437], ["Ge", 0.8673, 0.1267, 0.0509], ["Ge", 0.621, 0.8763, 0.0453], ["Ge", 0.8626, 0.627, 0.0374], ["Ge", 0.9604, 0.2495, 0.0033], ["Ge", 0.2626, 0.9933, 0.997], ["Ge", 0.956, 0.7983, 0.0005], ["Ge", 0.2586, 0.4654, 0.9868], ["Ge", 0.5333, 0.2432, 0.0098], ["Ge", 0.7402, 0.0178, 0.0076], ["Ge", 0.4716, 0.784, 0.0041], ["Ge", 0.8329, 0.4376, 0.9942], ["O", 0.5066, 0.5231, 0.8355], ["O", 0.0996, 0.0547, 0.5409], ["Si", 0.6228, 0.8257, 0.7848], ["O", 0.1984, 0.4723, 0.9386], ["Si", 0.5696, 0.5603, 0.7947], ["O", 0.724, 0.8671, 0.7555], ["O", 0.0538, 0.9952, 0.615], ["O", 0.4092, 0.3863, 0.8817], ["O", 0.1998, 0.772, 0.6526], ["O", 0.4115, 0.3921, 0.7108], ["O", 0.4998, 0.8628, 0.7652], ["O", 0.6205, 0.8169, 0.5952], ["Si", 0.3772, 0.4591, 0.7508], ["O", 0.9455, 0.217, 0.6864], ["O", 0.7308, 0.9134, 0.6803], ["O", 0.353, 0.7765, 0.7135], ["O", 0.7882, 0.4472, 0.9428], ["O", 0.928, 0.1634, 0.5781], ["Si", 0.425, 0.8597, 0.4893], ["O", 0.7615, 0.7221, 0.9367], ["Zr", 0.3166, 0.4769, 0.8413], ["O", 0.7178, 0.146, 0.6815], ["O", 0.2473, 0.4982, 0.6692], ["O", 0.1504, 0.1935, 0.603], ["O", 0.8, 0.2614, 0.7426], ["O", 0.894, 0.7691, 0.8109], ["Si", 0.0677, 0.2541, 0.7092], ["Si", 0.4127, 0.088, 0.8715], ["O", 0.0702, 0.6278, 0.7066], ["O", 0.4613, 0.1774, 0.8376], ["O", 0.4007, 0.3679, 0.427], ["Zr", 0.136, 0.1517, 0.4957], ["O", 0.0668, 0.1949, 0.7524], ["O", 0.917, 0.2921, 0.8282], ["O", 0.9079, 0.7995, 0.719], ["O", 0.406, 0.4481, 0.5065], ["O", 0.8903, 0.5198, 0.7714], ["Si", 0.0558, 0.1002, 0.5832], ["O", 0.3739, 0.384, 0.7918], ["Zr", 0.463, 0.9528, 0.5943], ["Si", 0.8316, 0.1661, 0.7098], ["O", 0.9141, 0.7845, 0.6307], ["O", 0.6877, 0.58, 0.5947], ["O", 0.399, 0.4087, 0.9752], ["Si", 0.1787, 0.1061, 0.911], ["O", 0.3232, 0.9602, 0.672], ["Zr", 0.1895, 0.0473, 0.6495], ["O", 0.2192, 0.037, 0.9504], ["O", 0.362, 0.8795, 0.9856], ["Si", 0.4218, 0.4573, 0.554], ["O", 0.9957, 0.7527, 0.9532], ["O", 0.0538, 0.052, 0.8962], ["O", 0.2734, 0.6401, 0.848], ["Si", 0.8082, 0.9042, 0.7206], ["Si", 0.6159, 0.653, 0.4771], ["O", 0.4687, 0.5258, 0.6483], ["Zr", 0.3248, 0.2327, 0.5903], ["O", 0.422, 0.7918, 0.633], ["O", 0.6675, 0.9947, 0.8939], ["O", 0.0604, 0.0561, 0.4532], ["Si", 0.3757, 0.4296, 0.6656], ["Zr", 0.5115, 0.4141, 0.9274], ["O", 0.901, 0.8631, 0.8948], ["O", 0.5755, 0.5732, 0.926], ["O", 0.7114, 0.1932, 0.5607], ["Zr", 0.3994, 0.2876, 0.4869], ["O", 0.4268, 0.8956, 0.5349], ["O", 0.3688, 0.3068, 0.6412], ["O", 0.5728, 0.5449, 0.449], ["O", 0.5511, 0.225, 0.5046], ["O", 0.3023, 0.7818, 0.7907], ["O", 0.4723, 0.1314, 0.9122], ["Si", 0.3263, 0.8192, 0.6686], ["O", 0.6482, 0.5966, 0.5184], ["O", 0.3061, 0.4026, 0.5734], ["Zr", 0.9601, 0.6776, 0.7678], ["O", 0.087, 0.9463, 0.6926], ["Zr", 0.5526, 0.325, 0.8356], ["Si", 0.1598, 0.514, 0.7068], ["Si", 0.9203, 0.4956, 0.9287], ["Si", 0.8365, 0.1834, 0.8441], ["Si", 0.8048, 0.0933, 0.5753], ["O", 0.0279, 0.2807, 0.503], ["O", 0.0483, 0.9318, 0.7812], ["O", 0.4755, 0.5613, 0.7589], ["Si", 0.8941, 0.7405, 0.9194], ["O", 0.1421, 0.6386, 0.4379], ["O", 0.9954, 0.3913, 0.9093], ["O", 0.6174, 0.1343, 0.4302], ["O", 0.2463, 0.5158, 0.7453], ["O", 0.457, 0.9541, 0.8632], ["O", 0.4591, 0.9757, 0.4617], ["O", 0.7737, 0.0321, 0.6178], ["Si", 0.361, 0.8524, 0.755], ["O", 0.8719, 0.9236, 0.9827], ["O", 0.6246, 0.323, 0.8891], ["O", 0.8261, 0.469, 0.5395], ["O", 0.489, 0.1376, 0.5736], ["O", 0.8283, 0.7045, 0.5512], ["O", 0.3136, 0.0403, 0.6028], ["O", 0.5561, 0.019, 0.6395], ["Si", 0.1378, 0.3767, 0.9079], ["Si", 0.2036, 0.7347, 0.8211], ["O", 0.0793, 0.3951, 0.7087], ["Si", 0.5904, 0.9046, 0.8682], ["O", 0.8138, 0.9718, 0.551], ["O", 0.1763, 0.4033, 0.8638], ["O", 0.8215, 0.1723, 0.8925], ["Si", 0.751, 0.5845, 0.5522], ["O", 0.2989, 0.811, 0.469], ["O", 0.2921, 0.2116, 0.5253], ["Zr", 0.9022, 0.0373, 0.9269], ["O", 0.6534, 0.4404, 0.7923], ["O", 0.5914, 0.7722, 0.8861], ["O", 0.9814, 0.1523, 0.9639], ["O", 0.5294, 0.3599, 0.5655], ["O", 0.1098, 0.662, 0.7938], ["Zr", 0.5329, 0.6492, 0.6123], ["O", 0.8858, 0.8825, 0.4338], ["O", 0.135, 0.8302, 0.8472], ["O", 0.1735, 0.1777, 0.689], ["O", 0.2712, 0.0881, 0.8754], ["O", 0.5536, 0.7726, 0.9615], ["O", 0.4485, 0.5905, 0.567], ["O", 0.735, 0.7083, 0.4581], ["O", 0.637, 0.684, 0.7922], ["O", 0.5179, 0.755, 0.4786], ["O", 0.8656, 0.0348, 0.7271], ["O", 0.1744, 0.2456, 0.9215], ["O", 0.2602, 0.2127, 0.4518], ["Zr", 0.1276, 0.0276, 0.7442], ["Zr", 0.7968, 0.832, 0.5887], ["O", 0.9581, 0.4938, 0.4586], ["O", 0.7492, 0.0875, 0.9603], ["O", 0.6464, 0.8936, 0.825], ["Si", 0.5763, 0.229, 0.5514], ["Si", 0.6218, 0.7072, 0.9268], ["O", 0.9682, 0.5165, 0.9739], ["Zr", 0.9773, 0.9034, 0.8347], ["Zr", 0.6452, 0.1593, 0.9174], ["Si", 0.686, 0.0297, 0.6561], ["O", 0.8829, 0.0555, 0.8318], ["O", 0.7102, 0.2318, 0.8241], ["O", 0.5831, 0.2771, 0.9615], ["O", 0.9216, 0.611, 0.9002], ["Zr", 0.0343, 0.7833, 0.6714], ["O", 0.6038, 0.1057, 0.0182], ["O", 0.2936, 0.978, 0.7526], ["Zr", 0.891, 0.3805, 0.495], ["Zr", 0.8207, 0.3675, 0.7866], ["O", 0.7834, 0.2935, 0.4598]]}, "structure_after_r2scan": {"lattice_angstrom": [[11.361, 0.0, 0.0], [0.0, 11.361, 0.0], [0.0, 0.0, 34.144]], "sites_fractional": [["Ge", 0.9819, 0.9808, 0.4145], ["Ge", 0.2792, 0.2676, 0.4044], ["Ge", 0.0295, 0.5372, 0.4168], ["Ge", 0.2408, 0.742, 0.4225], ["Ge", 0.5147, 0.0163, 0.4158], ["Ge", 0.7236, 0.2274, 0.4154], ["Ge", 0.4899, 0.4807, 0.409], ["Ge", 0.7811, 0.7711, 0.4154], ["Ge", 0.1237, 0.3846, 0.3751], ["Ge", 0.3826, 0.1179, 0.3689], ["Ge", 0.1292, 0.8735, 0.3766], ["Ge", 0.3716, 0.6303, 0.3766], ["Ge", 0.6328, 0.3731, 0.3715], ["Ge", 0.8696, 0.1209, 0.3752], ["Ge", 0.6296, 0.8744, 0.3769], ["Ge", 0.8853, 0.6322, 0.3736], ["Ge", 0.9979, 0.2504, 0.3346], ["Ge", 0.2476, 0.9965, 0.3322], ["Ge", 0.0067, 0.7542, 0.332], ["Ge", 0.2509, 0.5043, 0.3328], ["Ge", 0.5052, 0.2512, 0.3306], ["Ge", 0.7482, 0.999, 0.3326], ["Ge", 0.5011, 0.7512, 0.3345], ["Ge", 0.7566, 0.5043, 0.3329], ["Ge", 0.125, 0.125, 0.2911], ["Ge", 0.375, 0.375, 0.2911], ["Ge", 0.125, 0.625, 0.2911], ["Ge", 0.375, 0.875, 0.2911], ["Ge", 0.625, 0.125, 0.2911], ["Ge", 0.875, 0.375, 0.2911], ["Ge", 0.625, 0.625, 0.2911], ["Ge", 0.875, 0.875, 0.2911], ["Ge", 0.0, 0.0, 0.2495], ["Ge", 0.25, 0.25, 0.2495], ["Ge", 0.0, 0.5, 0.2495], ["Ge", 0.25, 0.75, 0.2495], ["Ge", 0.5, 0.0, 0.2495], ["Ge", 0.75, 0.25, 0.2495], ["Ge", 0.5, 0.5, 0.2495], ["Ge", 0.75, 0.75, 0.2495], ["Ge", 0.125, 0.375, 0.208], ["Ge", 0.375, 0.125, 0.208], ["Ge", 0.125, 0.875, 0.208], ["Ge", 0.375, 0.625, 0.208], ["Ge", 0.625, 0.375, 0.208], ["Ge", 0.875, 0.125, 0.208], ["Ge", 0.625, 0.875, 0.208], ["Ge", 0.875, 0.625, 0.208], ["Ge", 0.0, 0.25, 0.1664], ["Ge", 0.25, 0.0, 0.1664], ["Ge", 0.0, 0.75, 0.1664], ["Ge", 0.25, 0.5, 0.1664], ["Ge", 0.5, 0.25, 0.1664], ["Ge", 0.75, 0.0, 0.1664], ["Ge", 0.5, 0.75, 0.1664], ["Ge", 0.75, 0.5, 0.1664], ["Ge", 0.125, 0.125, 0.1248], ["Ge", 0.375, 0.375, 0.1248], ["Ge", 0.125, 0.625, 0.1248], ["Ge", 0.375, 0.875, 0.1248], ["Ge", 0.625, 0.125, 0.1248], ["Ge", 0.875, 0.375, 0.1248], ["Ge", 0.625, 0.625, 0.1248], ["Ge", 0.875, 0.875, 0.1248], ["Ge", 0.005, 0.996, 0.0854], ["Ge", 0.244, 0.2539, 0.0823], ["Ge", 0.002, 0.501, 0.0798], ["Ge", 0.2474, 0.7465, 0.0809], ["Ge", 0.4966, 0.0051, 0.0831], ["Ge", 0.7459, 0.2556, 0.0868], ["Ge", 0.4956, 0.5082, 0.0809], ["Ge", 0.7464, 0.7475, 0.0846], ["Ge", 0.1188, 0.3631, 0.0353], ["Ge", 0.3701, 0.133, 0.0412], ["Ge", 0.121, 0.877, 0.0404], ["Ge", 0.3595, 0.6157, 0.0346], ["Ge", 0.6408, 0.3923, 0.0434], ["Ge", 0.8676, 0.1183, 0.052], ["Ge", 0.6204, 0.8717, 0.0452], ["Ge", 0.8646, 0.6267, 0.0405], ["Ge", 0.957, 0.2418, 0.0049], ["Ge", 0.2623, 0.9899, 0.0002], ["Ge", 0.9583, 0.7892, 0.0019], ["Ge", 0.2637, 0.4559, 0.9882], ["Ge", 0.5343, 0.2377, 0.0091], ["Ge", 0.7408, 0.0109, 0.0085], ["Ge", 0.4725, 0.7769, 0.0048], ["Ge", 0.8204, 0.4187, 0.9953], ["O", 0.5008, 0.4951, 0.8341], ["O", 0.0941, 0.0358, 0.5373], ["Si", 0.606, 0.7974, 0.781], ["O", 0.196, 0.4622, 0.9412], ["Si", 0.5613, 0.5313, 0.7927], ["O", 0.7183, 0.8392, 0.7563], ["O", 0.0467, 0.9613, 0.6102], ["O", 0.4031, 0.37, 0.8836], ["O", 0.1869, 0.7408, 0.6483], ["O", 0.4017, 0.3561, 0.7107], ["O", 0.4885, 0.828, 0.7568], ["O", 0.6108, 0.787, 0.5947], ["Si", 0.3674, 0.425, 0.7504], ["O", 0.9349, 0.1843, 0.6855], ["O", 0.7177, 0.8824, 0.6807], ["O", 0.3322, 0.7349, 0.7109], ["O", 0.7787, 0.4261, 0.9434], ["O", 0.9226, 0.136, 0.5774], ["Si", 0.4223, 0.8503, 0.4863], ["O", 0.7542, 0.7151, 0.9397], ["Zr", 0.3091, 0.4504, 0.8414], ["O", 0.7053, 0.115, 0.6839], ["O", 0.2395, 0.4624, 0.669], ["O", 0.1462, 0.1605, 0.6014], ["O", 0.7972, 0.2299, 0.7438], ["O", 0.8821, 0.7342, 0.8159], ["Si", 0.0596, 0.2168, 0.7077], ["Si", 0.4042, 0.0671, 0.8742], ["O", 0.0636, 0.5927, 0.7051], ["O", 0.458, 0.1533, 0.8403], ["O", 0.3989, 0.358, 0.4265], ["Zr", 0.1365, 0.1405, 0.4945], ["O", 0.0577, 0.1547, 0.7507], ["O", 0.9122, 0.2679, 0.8279], ["O", 0.8952, 0.7646, 0.7176], ["O", 0.4038, 0.4105, 0.5066], ["O", 0.884, 0.4977, 0.7709], ["Si", 0.0504, 0.0716, 0.5804], ["O", 0.3666, 0.3531, 0.7922], ["Zr", 0.4593, 0.9226, 0.5926], ["Si", 0.8233, 0.1347, 0.7102], ["O", 0.899, 0.7537, 0.6309], ["O", 0.6752, 0.5505, 0.5927], ["O", 0.4015, 0.3942, 0.976], ["Si", 0.1746, 0.0965, 0.9144], ["O", 0.3116, 0.924, 0.6715], ["Zr", 0.1795, 0.0093, 0.647], ["O", 0.2139, 0.024, 0.9533], ["O", 0.3638, 0.8779, 0.9905], ["Si", 0.4052, 0.4235, 0.5542], ["O", 0.9905, 0.7396, 0.9545], ["O", 0.0512, 0.0411, 0.8995], ["O", 0.2644, 0.6132, 0.8486], ["Si", 0.799, 0.872, 0.7198], ["Si", 0.6111, 0.6442, 0.4754], ["O", 0.4612, 0.4919, 0.6486], ["Zr", 0.3206, 0.2006, 0.589], ["O", 0.4126, 0.7584, 0.6317], ["O", 0.6532, 0.9811, 0.8872], ["O", 0.0538, 0.0516, 0.4521], ["Si", 0.368, 0.3946, 0.6654], ["Zr", 0.5132, 0.4, 0.927], ["O", 0.897, 0.8484, 0.8959], ["O", 0.5727, 0.5621, 0.9285], ["O", 0.7038, 0.175, 0.5687], ["Zr", 0.4107, 0.2543, 0.4842], ["O", 0.4253, 0.8749, 0.5324], ["O", 0.3623, 0.2735, 0.6403], ["O", 0.5655, 0.5314, 0.45], ["O", 0.5606, 0.2015, 0.5075], ["O", 0.3012, 0.7446, 0.7898], ["O", 0.4652, 0.1081, 0.9151], ["Si", 0.3129, 0.7836, 0.6661], ["O", 0.636, 0.5947, 0.5182], ["O", 0.2873, 0.3689, 0.572], ["Zr", 0.9499, 0.6585, 0.7694], ["O", 0.0729, 0.908, 0.6897], ["Zr", 0.5486, 0.2999, 0.8346], ["Si", 0.1511, 0.4782, 0.7063], ["Si", 0.9088, 0.4828, 0.931], ["Si", 0.8327, 0.1577, 0.8434], ["Si", 0.7971, 0.0703, 0.578], ["O", 0.0315, 0.272, 0.5034], ["O", 0.0251, 0.8781, 0.7771], ["O", 0.4657, 0.5281, 0.7575], ["Si", 0.8865, 0.7279, 0.9214], ["O", 0.1363, 0.6341, 0.4371], ["O", 0.9925, 0.381, 0.9145], ["O", 0.596, 0.1444, 0.4297], ["O", 0.2366, 0.4812, 0.7452], ["O", 0.4374, 0.9298, 0.866], ["O", 0.4538, 0.9729, 0.4613], ["O", 0.7744, 0.0063, 0.6209], ["Si", 0.3469, 0.8134, 0.7515], ["O", 0.8758, 0.9161, 0.9854], ["O", 0.6189, 0.3034, 0.8884], ["O", 0.8106, 0.4506, 0.536], ["O", 0.4838, 0.1036, 0.5732], ["O", 0.8223, 0.6817, 0.552], ["O", 0.308, 0.006, 0.6021], ["O", 0.5506, 0.9897, 0.6383], ["Si", 0.1345, 0.3646, 0.9116], ["Si", 0.1976, 0.7064, 0.8201], ["O", 0.0729, 0.3578, 0.7089], ["Si", 0.5733, 0.8838, 0.8657], ["O", 0.7934, 0.9518, 0.5521], ["O", 0.1695, 0.3827, 0.8667], ["O", 0.8179, 0.148, 0.892], ["Si", 0.7391, 0.5662, 0.5506], ["O", 0.2958, 0.8046, 0.4664], ["O", 0.3008, 0.1816, 0.5227], ["Zr", 0.9021, 0.0241, 0.9287], ["O", 0.6479, 0.4134, 0.7907], ["O", 0.5891, 0.7547, 0.8854], ["O", 0.9706, 0.146, 0.9651], ["O", 0.5091, 0.3257, 0.5693], ["O", 0.1018, 0.6338, 0.7938], ["Zr", 0.5211, 0.6152, 0.6119], ["O", 0.8804, 0.8769, 0.4345], ["O", 0.13, 0.8076, 0.8448], ["O", 0.1617, 0.1396, 0.6862], ["O", 0.2637, 0.0797, 0.8781], ["O", 0.5422, 0.7696, 0.9596], ["O", 0.4325, 0.5565, 0.5674], ["O", 0.7336, 0.6925, 0.4565], ["O", 0.6247, 0.657, 0.7899], ["O", 0.5165, 0.7498, 0.4726], ["O", 0.8598, 0.0018, 0.7263], ["O", 0.1698, 0.2346, 0.9269], ["O", 0.2596, 0.1984, 0.4501], ["Zr", 0.1065, 0.9845, 0.7421], ["Zr", 0.7861, 0.8085, 0.5888], ["O", 0.9554, 0.4844, 0.4576], ["O", 0.737, 0.0605, 0.9586], ["O", 0.6126, 0.87, 0.8209], ["Si", 0.571, 0.2018, 0.5546], ["Si", 0.6156, 0.6972, 0.9275], ["O", 0.9466, 0.5108, 0.9772], ["Zr", 0.9676, 0.8727, 0.8342], ["Zr", 0.6379, 0.1366, 0.9156], ["Si", 0.6778, 0.001, 0.6567], ["O", 0.8816, 0.0303, 0.8308], ["O", 0.7051, 0.2058, 0.8245], ["O", 0.5828, 0.2601, 0.9603], ["O", 0.9093, 0.5971, 0.9024], ["Zr", 0.0232, 0.7434, 0.6697], ["O", 0.6167, 0.1114, 0.0219], ["O", 0.2717, 0.9349, 0.7506], ["Zr", 0.8919, 0.3679, 0.4935], ["Zr", 0.8179, 0.3442, 0.7857], ["O", 0.785, 0.2804, 0.4585]]}, "definitions": "The barrier for holes is the channel's valence edge less the insulator's, and that for electrons is the insulator's conduction edge less the channel's. By our own rule, the glass's valence edge passes over one filled level for every 20 anions, which in oxides usually puts it 0.2 to 0.7 eV under the highest, and with nitrogen can put it further. Its conduction edge passes over up to as many empty levels that are spread over fewer than ten atoms.", "run_times": ["r²SCAN and HSE06 on the channel's crystal in our DFT code (8 atoms): 44 s on 16 vCPUs (Intel Xeon).", "melt, quench and vibrations of the glass with PET-MAD, 6 runs (105 atoms): 914 to 1,838 s each on 4 vCPUs (AMD EPYC, Intel Xeon).", "r²SCAN relaxation of the glass in our DFT code, 6 runs (105 atoms): 167 to 313 s each on 16 vCPUs (AMD EPYC).", "levels of the glass in our DFT code, once with HSE06 and twice with dielectric-dependent PBE0, 6 runs (105 atoms): 193 to 270 s each on 16 vCPUs (AMD EPYC).", "melt and quench of the insulator on the channel with PET-MAD, 10 runs (239 atoms): 1,004 to 1,331 s each on 16 vCPUs (AMD EPYC).", "r²SCAN relaxation of the stack in our DFT code, 10 runs (239 atoms): 202 to 715 s each on 16 vCPUs (AMD EPYC, Intel Xeon)."]}